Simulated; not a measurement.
{"formula": "LiInW2O8", "space_group": "C2/c", "property": "dielectric response", "method": {"name": "r²SCAN perturbation theory, at 0 K", "program": "dft", "known_error": "In our tests against measurements, in r²SCAN, electronic permittivities under 5, in transition metals' compounds, were typically 10% off (4 crystals), and static ones under 20 were 4% off (85, mostly measured at room temperature)."}, "notes": ["The indices and the reflectance, at normal incidence, hold well below the gap and above the vibrations, and the polarisability is by Clausius and Mossotti's relation. A single permittivity is a mean over directions, and the single index and the reflectance follow from the mean electronic permittivity. The principal indices are listed lowest first, and the birefringence is their spread.", "Tensors have x along a and y in the plane of a and b, and a Born tensor is that of the atom at its site's listed position, with a row for each direction of the field. An element's sites are numbered in the structure's order.", "The listed frequencies are harmonic, at Γ and transverse, with each degenerate set given once. Stability away from Γ wasn't calculated.", "The values leave out spin–orbit coupling.", "The remaining notes are on the crystal's structure and ground state.", "In a wide-gap oxide of Ti, V, Nb, Ta, Mo or W, the gap in r²SCAN is typically 0 to 15% below the measured edge of absorption, by our tests."], "caution": "Some of these results are doubtful; see the notes after them.", "values": {"static_permittivity": 14.7, "electronic_permittivity": 4.36, "ionic_permittivity": 10.4, "refractive_index": 2.09, "principal_refractive_indices": [2.025, 2.058, 2.178], "birefringence": 0.153, "reflectance_below_the_gap": 0.124, "electronic_polarisability_Å3_per_formula_unit": 17.5, "static_permittivity_tensor": [[13.6, 0, 0.8], [0, 12.7, 0], [0.8, 0, 17.9]], "electronic_permittivity_tensor": [[4.11, 0, 0.08], [0, 4.24, 0], [0.08, 0, 4.73]], "born_charges_e": [{"site": "Li", "mean": 1.39, "tensor": [[1.68, 0, 0.08], [0, 1.19, 0], [-0.03, 0, 1.3]]}, {"site": "In", "mean": 4.1, "tensor": [[4.73, 0, 0.06], [0, 3.95, 0], [0.16, 0, 3.63]]}, {"site": "W", "mean": 5.9, "tensor": [[4.79, -0.3, 0.21], [0.29, 5.7, -0.65], [0.27, 0.6, 7.23]]}, {"site": "O1", "mean": -2.02, "tensor": [[-2.19, -0.81, -0.89], [-1.18, -1.88, -0.79], [-1.18, -0.63, -2.0]]}, {"site": "O2", "mean": -2.15, "tensor": [[-2.36, 1.43, -0.59], [1.48, -2.68, 0.63], [-0.68, 0.48, -1.41]]}, {"site": "O3", "mean": -2.26, "tensor": [[-1.93, -0.34, 0.72], [-0.39, -1.8, -0.43], [0.9, -0.68, -3.04]]}, {"site": "O4", "mean": -2.22, "tensor": [[-1.51, 0.2, 0.49], [0.06, -1.91, 1.12], [0.63, 1.34, -3.24]]}], "infrared_active_frequencies_cm-1": [105, 139, 145, 164, 182, 194, 209, 229, 242, 246, 256, 264, 279, 294, 307, 322, 338, 339, 354, 410, 427, 453, 491, 506, 535, 591, 668, 695, 697, 781, 880, 893, 911], "permittivity_that_each_adds": [0.03, 0.68, 0.29, 0.67, 0.0, 0.43, 0.43, 0.95, 0.13, 0.22, 0.0, 0.66, 2.23, 0.48, 0.34, 0.04, 0.07, 0.0, 0.24, 0.1, 0.11, 0.07, 0.15, 0.1, 0.43, 0.59, 0.22, 0.16, 0.03, 0.42, 0.05, 0.02, 0.0], "other_optical_frequencies_cm-1": [72, 73, 89, 91, 134, 138, 170, 177, 179, 212, 218, 253, 272, 275, 282, 298, 319, 329, 346, 352, 370, 401, 402, 432, 456, 474, 512, 544, 626, 672, 701, 719, 776, 794, 879, 920], "highest_polar_longitudinal_frequency_cm-1": 930}, "structure": {"cell": {"a": 9.594, "b": 11.665, "c": 4.947, "beta": 90.96}, "sites": [["Li", "4e", 0, 0.1476, 0.25], ["In", "4e", 0, 0.6636, 0.25], ["W", "8f", 0.2421, 0.0899, 0.7474], ["O", "8f", 0.1288, 0.3175, 0.1038], ["O", "8f", 0.121, 0.1882, 0.5994], ["O", "8f", 0.1444, 0.4473, 0.5624], ["O", "8f", 0.1438, 0.0493, 0.0548]], "relaxed_in": "r²SCAN", "starting_structure": "a measured one from the Crystallography Open Database"}, "ground_state": {"method": "r²SCAN", "program": "dft", "energy_above_hull_meV_per_atom": 0, "magnetic_order": "none"}, "notes_on_the_results": {"notes": ["The k-mesh may be coarse for the vibrations. It wasn't refined further, since a small error in their forces would change the static permittivity by under 4%.", "Of the 10.4 that the ions add to the mean permittivity, 2.23 comes from the vibration at 279 cm⁻¹ (kinetic energy 79% O and 10% In) and 0.95 from that at 229 cm⁻¹ (87% O and 11% W). The lowest vibration that adds 0.1 or more is at 139 cm⁻¹ (50% In, 36% O and 12% W), and adds 0.68. The polar vibrations' mean frequency, weighted by what each adds and taken over inverse squares, is 241 cm⁻¹.", "The lowest optical vibration's kinetic energy is 72% W, 16% In and 11% O, and the highest one's 96% O.", "The structure's symmetry forbids piezoelectricity."]}, "run_times": {"this_property": ["r²SCAN DFPT Γ-point phonons, permittivity and Born charges with their ground state (24 atoms, 36 k-points, further k-points of its own for the field's response): 58 s on 16 vCPUs (AMD EPYC)."]}}